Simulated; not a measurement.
{"formula": "BiF3", "space_group": "Pnma", "property": "electronic permittivity and Born charges", "method": {"name": "HSE06 perturbation theory, with the ions held, on the structure from r²SCAN", "program": "our DFT code", "known_error": "In our tests of HSE06 on 19 crystals without moments, the electronic permittivity was typically 2% from the measured one, and at worst 35% too low."}, "notes": ["The indices and the reflectance, at normal incidence, hold well below the gap and above the vibrations, and the polarisability is by Clausius and Mossotti's relation. A single permittivity is a mean over directions, and the single index and the reflectance follow from the mean electronic permittivity. The principal indices are listed lowest first, and the birefringence is their spread.", "Tensors have x along a and y in the plane of a and b, and a Born tensor is that of the atom at its site's listed position, with a row for each direction of the field. An element's sites are numbered in the structure's order.", "The structure's stability wasn't tested in HSE06.", "The values leave out spin–orbit coupling.", "The remaining notes are on the crystal's structure and ground state.", "Without spin–orbit coupling, the gap in r²SCAN of a compound of Pb, Bi or Po can be far wider than the real one, as it is in PbTe and Bi₂Te₃.", "With spin–orbit coupling a gap in r²SCAN is usually too narrow, so it needn't be nearer the real one than the gap without."], "values": {"electronic_permittivity": 3.28, "refractive_index": 1.81, "principal_refractive_indices": [1.77, 1.828, 1.835], "birefringence": 0.065, "reflectance_below_the_gap": 0.083, "electronic_polarisability_Å3_per_formula_unit": 5.73, "electronic_permittivity_tensor": [[3.37, 0, 0], [0, 3.34, 0], [0, 0, 3.13]], "born_charges_e": [{"site": "Bi", "mean": 4.85, "tensor": [[5.16, 0, 0.72], [0, 5.1, 0], [0.22, 0, 4.29]]}, {"site": "F1", "mean": -1.55, "tensor": [[-2.13, 0, 0.99], [0, -0.62, 0], [1.0, 0, -1.9]]}, {"site": "F2", "mean": -1.65, "tensor": [[-1.51, 0.05, 0.48], [0.05, -2.24, 0.66], [0.65, 0.59, -1.19]]}]}, "measured": ["Measured on BiF3 (cubic, Fm-3m): refractive index 1.74 (at 589 nm).", "Measured on BiF3 (phase not stated): refractive index 1.74 (at 589 nm)."], "structure": {"cell": {"a": 6.552, "b": 7.051, "c": 4.814}, "sites": [["Bi", "4c", 0.1368, 0.25, 0.0355], ["F", "4c", 0.4635, 0.25, 0.876], ["F", "8d", 0.1641, 0.5594, 0.8593]], "relaxed_in": "r²SCAN", "starting_structure": "a calculated one from the Materials Project"}, "ground_state": {"method": "r²SCAN", "program": "our DFT code", "energy_above_hull_meV_per_atom": 0, "magnetic_order": "none"}, "notes_on_the_results": {"notes": ["The field's k-mesh was a little too coarse. So the response is corrected by two thirds of the change that r²SCAN shows from that mesh to a converged one, since HSE06's electronic permittivity changed by about that share in our tests. Uncorrected, its mean is 3.27.", "The remaining notes are on the crystal's structure and ground state.", "Only estimates put some other structures of this formula higher, so one may still be lower. They rest partly on stored DFT results in ABINIT's r²SCAN and our DFT code's r²SCAN+D4, shifted by a fit to the scale of our DFT code's r²SCAN, and partly on structures that a learned potential relaxed, and DFT didn't."]}, "run_times": {"this_property": ["Our DFT code, HSE06 single point (16 atoms, 12 k-points): 18 s on 16 vCPUs (AMD EPYC).", "Our DFT code, HSE06 DFPT permittivity and Born charges with their ground state (16 atoms, 12 k-points): 6.8 min on 16 vCPUs (Intel Xeon).", "Our DFT code, r²SCAN DFPT permittivity and Born charges with their ground state (16 atoms, 12 k-points): 80 s on 4 vCPUs (Intel Xeon).", "Our DFT code, r²SCAN DFPT permittivity and Born charges with their ground state (16 atoms, 48 k-points, 192-point k-mesh for the field's response in a reduced basis): 2.8 min on 16 vCPUs (Intel Xeon).", "Together these used 2.7 vCPU-hours."]}}